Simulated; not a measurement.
{"formula": "Mg5CdO6", "space_group": "C2/m", "property": "point defect", "of": {"defect": "In on Cd's site"}, "method": {"name": "HSE06 supercell at one k-point, with the atoms held where r²SCAN left them after a search in PBEsol, and corrected for its size", "program": "VASP 6.6.1, with our DFT code for the band gap and the permittivities, and pydefect 0.10.1 for the correction"}, "notes": ["Charges from +1 to −1 were calculated, in a supercell of 96 atoms whose images lie 10.6 Å apart. There, at one mean-value k-point, away from Γ, VASP relaxed ten defect structures with PBEsol, and then, with r²SCAN, the best at each charge that the defect held. A relaxation stops, often at its first step in the second functional, once it is predicted to gain under 4 meV more in the first or 8 meV in the second, and that gain is counted. One that runs out of steps may have up to 50 meV left. The size correction (after Kumagai and Oba) uses a static permittivity of 12.3 to 13.0 by axis.", "Only the nearest neighbours are listed, so longer bonds may be left out.", "The remaining notes are on the crystal's structure and ground state.", "The gap in r²SCAN is typically 20 to 30% too narrow, by our tests."], "caution": "Some of these results are doubtful; see the notes after them.", "structure": {"cell": {"a": 5.284, "b": 9.145, "c": 5.275, "beta": 109.63}, "sites": [["Mg", "2a", 0, 0, 0], ["Mg", "4g", 0, 0.3331, 0], ["Mg", "4h", 0, 0.1675, 0.5], ["Cd", "2d", 0, 0.5, 0.5], ["O", "4i", 0.2371, 0, 0.7657], ["O", "8j", 0.2373, 0.1761, 0.2434]], "relaxed_in": "r²SCAN", "starting_structure": "a calculated one from the Alexandria database"}, "values": {"host_band_gap_eV": 4.55, "stable_charges": [1, 0], "further_charges_may_be_stable": true, "transition_levels": [{"charges": "+1/0", "above_valence_band_eV": null, "below_conduction_band_eV": null}]}, "ground_state": {"method": "r²SCAN", "program": "our DFT code", "energy_above_hull_meV_per_atom": 55, "magnetic_order": "none"}, "notes_on_the_results": {"notes": ["VASP then ran HSE06 on two of the defect's structures and on the perfect cell, with the atoms held. Those are the states that were stable in r²SCAN or might become so, and the hybrid hasn't tested any other charge. The valence-band top is the perfect cell's highest level, moved by r²SCAN's step from its k-point to the true top, and the gap of 4.6 eV is HSE06's by our DFT code.", "As the Fermi level rises through the gap, the defect's charge goes from +1 to 0. (+1/0) isn't settled: at a charge of 0, the study in r²SCAN, with self-interaction taken out, traps its electron, and the hybrid binds it less than that study does, and by under 0.6 eV if at all, on a structure from that study. It isn't known whether the defect can turn negative.", "Counting from the valence-band top, the study from r²SCAN's energies, in the same gap, has (+1/0) at 4.20 eV. That study's energy at a charge of 0 isn't plain r²SCAN's, whose self-interaction tends to spread a carrier. The trapped electron's energy is taken from its orbital, as calculated in the same structure without that carrier. Not all of that study's levels are settled.", "At a charge of +1, it has 6 O at 2.17 to 2.20 Å, where Cd had 6 O at 2.26 to 2.28 Å.", "With self-interaction taken out, the study in r²SCAN traps an electron 0.36 eV from the conduction-band bottom, at a charge of 0. Methods can differ by half an eV or more on such a carrier, even on one structure.", "These further numbers aren't settled. A state at a charge of 0 isn't counted, since a carrier is bound less than in r²SCAN with its self-interaction taken out. If it is counted, then by HSE06's own states, at +1 and 0, (+1/0) lies 0.41 eV inside the conduction band.", "No starting structure put a second electron into the first one's distortion, so a state with two may lie lower than any here, which would deepen its level or add one.", "HSE06 often makes so wide a gap too narrow, by a few tenths of an eV or, in the widest, by over 2 eV, so levels may lie further from one edge or both than is given, and one just inside the true gap may be missed."], "on_the_method": {"known_error": "Twenty donors' levels were 0.13 eV from measured ones on average, but the eight deeper than 0.1 eV were 0.3 off and the worst 1.2."}}, "run_times": {"this_property": ["Our DFT code, r²SCAN single point (12 atoms, 100 k-points): 6 s on 4 vCPUs (AMD EPYC).", "Our DFT code, HSE06 single point with band energies (12 atoms, 36 k-points, bands at 1 k-point): 17 s on 16 vCPUs (AMD EPYC).", "Our DFT code, r²SCAN single point with band energies (12 atoms, 180 k-points, bands at 4 k-points): 9 s on 4 vCPUs (AMD EPYC).", "Our DFT code, r²SCAN DFPT Γ-point phonons, permittivity and Born charges with their ground state (12 atoms, 100 k-points, further k-points of its own for the field's response): 24 s on 16 vCPUs (AMD EPYC).", "pydefect, finite-size charge corrections, 15 runs: 2 to 4 s each on 4 vCPUs (AMD EPYC), summing to 45 s.", "Its runs, timed or not, include those on the perfect crystal, and the semilocal search for the defect's structures."]}}